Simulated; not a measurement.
{"formula": "PrMgSn", "space_group": "I4/mmm", "property": "Bader charges", "method": {"name": "r²SCAN, with Bader's analysis of the density", "program": "our DFT code", "known_error": "In our tests on ten compounds of lanthanides with 4f in the core, our DFT code's charge on the lanthanide was 0.03 to 0.08 e higher than VASP's, and no other element's differed by more."}, "notes": ["A Bader charge is not an oxidation state: in a salt it's usually smaller, and in an alloy it also counts how the atoms share the space.", "Our own script averages the atoms' charges, and gives any maximum of the density on a bond between two like atoms of a non-metal or metalloid to those atoms.", "Electrons between the atoms, as in an electride, count as an atom's unless the density has a maximum there.", "The values leave out spin–orbit coupling.", "The remaining notes are on the crystal's structure and ground state.", "Pr is calculated as trivalent, with its 4f electrons held in the core, so their moment and levels are left out. Its PAW file is pslibrary's, regenerated with an added f projector that was set by agreement with VASP.", "The ground state's values with spin–orbit coupling are our DFT code's without it, plus the changes that VASP finds in r²SCAN, since our DFT code can't add it with our PAW files that hold 4f electrons in the core."], "caution": "The crystal's structure or ground state is in some doubt; see the notes after the results.", "structure": {"cell": {"a": 4.53, "c": 16.309}, "sites": [["Pr", "4e", 0, 0, 0.1647], ["Mg", "4c", 0, 0.5, 0], ["Sn", "4e", 0, 0, 0.3677]], "relaxed_in": "r²SCAN", "starting_structure": "a calculated one from the Materials Project"}, "values": {"mean_charges_e": {"Pr": 1.3, "Mg": 1.05, "Sn": -2.35}, "mean_basin_volumes_Å3": {"Pr": 24.9, "Mg": 12.1, "Sn": 46.6}}, "ground_state": {"method": "r²SCAN", "program": "our DFT code", "energy_above_hull_meV_per_atom": 0, "magnetic_order_without_4f_moments": "none"}, "notes_on_the_results": {"notes": ["The remaining notes are on the crystal's structure and ground state.", "Learned potentials relaxed some other structures of this formula and put them higher, and DFT didn't calculate them, so one may still be lower."]}, "run_times": {"this_property": ["Our DFT code, r²SCAN single point with Bader charges (6 atoms, 512 k-points): 18 s on 4 vCPUs (AMD EPYC)."]}}